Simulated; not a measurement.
{"formula": "NiTeSe2", "space_group": "R-3m", "property": "orbital make-up of the electronic states", "method": {"name": "r²SCAN, with Löwdin's projections of the states", "program": "our DFT code", "known_error": "In our tests on 61 crystals, our DFT code and VASP agreed within 0.05 eV on a centre and 1 point on a share nine times in ten, but another choice of orbitals often changes a share by 10 to 60% of itself, and typically moves a centre by 0.1 eV, or by 0.3 for an early metal's d and 0.7 for a metal's p."}, "notes": ["Our DFT code projects the states on free atoms' orbitals, made orthogonal by Löwdin's method, and our own script averages over energy, so counts and shares are approximate.", "A shell's centre is the mean energy of the middle 80% of its filled states, over all its element's atoms, and its marks are the means around their 10% and 90% points. Its count includes its share of the bonds, so a formally empty shell has one too.", "Energies are from the Fermi level, and states are counted down to −12 eV, or −17 for Te 5s, Te 5p and Se 4p. A shell may have gaps between its marks, so its centre is a mean and needn't be a level. Weight in a distant band can pull a mark far out, and the centre too.", "Densities of states are of both spins, and are converged to about 5%, except beside narrow peaks and in dips. Those at the Fermi level are averaged over about 0.1 eV, so beside a steep edge they take in its tail.", "The rest of the states lies in shells that aren't named, such as most elements' outer s, or in no orbital, as between the atoms. Most metals' empty p shells aren't projected on, so their neighbours' counts and shares take in part of that weight.", "These states are calculated without spin–orbit coupling, which would split Se 4p and Te 5p.", "The remaining notes are on the crystal's structure and ground state.", "Without a U, r²SCAN can turn an insulating sulfide or selenide with moments into a metal, as r²SCAN did GaV₄S₈ in our tests, though most such metals had no gap in HSE06 either.", "r²SCAN can give a metal moments that are too large, or that the real one lacks, and can choose the wrong order."], "caution": "The crystal's structure or ground state is in some doubt; see the notes after the results.", "structure": {"cell": {"a": 3.598, "c": 24.223}, "sites": [["Ni", "3a", 0, 0, 0], ["Te", "3b", 0, 0, 0.5], ["Se", "6c", 0, 0, 0.3854]], "relaxed_in": "r²SCAN", "starting_structure": "a calculated one from the Alexandria database"}, "values": {"filled_shells": {"Ni 3d": {"electrons_per_atom": 8.6, "centre_eV": -2.5, "lower_mark_eV": -4.3, "upper_mark_eV": -1.2}, "Te 5s": {"electrons_per_atom": 2.0, "centre_eV": -11.06, "lower_mark_eV": -13.3, "upper_mark_eV": -6.5}, "Te 5p": {"electrons_per_atom": 3.8, "centre_eV": -2.79, "lower_mark_eV": -6.4, "upper_mark_eV": -0.4}, "Se 4p": {"electrons_per_atom": 4.4, "centre_eV": -3.61, "lower_mark_eV": -6.1, "upper_mark_eV": -0.9}}, "states_at_the_fermi_level_per_eV_per_atom": 0.52, "mean_states_per_eV_per_atom_in_ranges_from_the_fermi_level": {"−1.5 to 0 eV": 0.68, "−0.3 to 0 eV": 0.65, "0 to 0.3 eV": 0.46, "0 to 1.5 eV": 0.54}, "shares_at_the_fermi_level_percent": {"Te 5p": 43, "Se 4p": 33, "Ni 3d": 19, "Te 5s": 1, "the rest": 4}, "states_at_the_fermi_level_per_eV_per_atom_of_its_element": {"Ni 3d": 0.4, "Te 5s": 0.026, "Te 5p": 0.9, "Se 4p": 0.34}}, "ground_state": {"method": "r²SCAN", "program": "our DFT code", "energy_above_hull_meV_per_atom": 87, "magnetic_order": "antiferromagnetic"}, "notes_on_the_results": {"notes": ["Within 1.5 eV of the Fermi level the density of states, per eV and atom and averaged over about 0.1 eV, is highest (0.99) at the lower end of that range. Within 1.5 eV of the Fermi level it is lowest (0.32) at the upper end of that range.", "The remaining notes are on the crystal's structure and ground state.", "The Ni ions lie on a symmetry axis and, by a rough count from the net moment, may have their d level partly filled. Uniform strains that split it led to no clearly lower state, but no run started from a Jahn–Teller distortion that alternates from ion to ion. So r²SCAN could have missed a gap that needs such a distortion, or an order of the orbitals or charges."]}, "run_times": {"this_property": ["Our DFT code, r²SCAN single point with density of states (8 atoms, 11×11×11 k-mesh, 21×21×21 k-mesh for the density of states, spin-polarised): 3.3 min on 16 vCPUs (Intel Xeon)."]}}